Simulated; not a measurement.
{"material": "amorphous Ge₂₂Te₆₂Se₁₆", "family": "selector and phase-change alloys", "design": {"base": "Te", "second": "Se", "second_percent": 16, "third": "Ge", "third_percent": 22, "fourth": null, "fourth_percent": 0}, "nominal_atomic_percent": {"Ge": 22.0, "Se": 16.0, "Te": 62.0}, "method": "One cell of this glass, which learned potentials quenched from the melt and DFT then relaxed. One cell's values scatter about the glass's. The melts were cooled under a load, which was chosen to bring six trial glasses near their measured densities. So fast a quench leaves more disorder than a real glass has, and the composition may really crystallise or unmix. VASP then calculated the cells in r²SCAN+rVV10 at one k-point, without spin. A cell counts as relaxed if no force is over 0.15 eV/Å. A learned potential proposes how the ions follow a strain or a field, and directions in which it slides are pinned. That can leave one cell's modulus a fifth too high. The moduli are Voigt's averages, an upper bound. Neighbours are counted within 0.4 Å of the sum of their covalent radii but not across four-membered rings, and their means are over the atoms. The mean bond length averages each kind of bond's median. The formation energy is from the elements' crystals and molecules, whose runs had their own cutoff and k-meshes, with no correction. The electrons' responses are plain r²SCAN's. The spectrum is of independent electrons on a finer mesh, with the empty bands raised by HSE06's shift. Tauc's line is fitted where α is 100,000 to 400,000 per cm. The index is at 1550 nm, from that spectrum alone. The index leaves out the defects' absorption, below the Tauc gap or under 0.25 eV in r²SCAN. A nearly gapless cell's index can be a fifth from the others'.", "check_against_measurements": {"summary": "Against measurements on chalcogenide films and glasses, this method's mean error, and its root-mean-square error in a change, were: density 3% low and 4% (32 cases, and 1 with no value); Young's modulus 14% low and 20% (32 cases); index 7% high and 11% (18 cases); dielectric constant κ 4% high and 24% (8 cases, and 2 with no value); Tauc gap 22% low and 29% (27 cases). Over amorphous materials of all sorts, they were 1% high and 2% for 50 bond lengths, and 1% high and 13% for 53 coordination numbers. Between like materials the Tauc gap did no better than predicting no change. There were too few cases to judge dielectric constant κ. No formation energy or thermal conductivity was compared.", "properties": {"density": {"bar": "met", "least_change_taken_as_resolved": "10%"}, "Young's modulus": {"bar": "missed, with an error in a change of 20%, against a bar of 13% and 44% for predicting no change", "least_change_taken_as_resolved": "22%"}, "refractive index": {"bar": "missed, with an error in a change of 11%, against a bar of 3.5% and 22% for predicting no change", "least_change_taken_as_resolved": "13%"}, "mean bond length": {"bar": "missed, with an error in a change of 2.7% among films, against a bar of 2% and 22% for predicting no change", "least_change_taken_as_resolved": "4%"}, "mean coordination number": {"bar": "missed, with an error in a change of 13% (15% among films), against a bar of 10% and 69% for predicting no change", "least_change_taken_as_resolved": "17%"}}, "failed": {"Tauc gap, between like materials": "an error in a change of 29%, against a bar of 9% and 24% for predicting no change"}}, "atoms_in_the_cell": {"Ge": 22, "Se": 16, "Te": 62}, "density_g_per_cm3": 5.136, "youngs_modulus_gpa": 16.482, "mean_coordination": 2.54, "mean_bond_length_angstrom": 2.624, "formation_energy_ev_per_atom": 0.02, "refractive_index": 3.901, "tauc_gap_ev": 0.718, "bulk_modulus_gpa": 13.419, "shear_modulus_gpa": 6.362, "hse06_gap_between_levels_at_gamma_ev": 0.464, "failures": ["It gave no response to a field. The electrons didn't reach self-consistency."], "structure_from_the_learned_potential": {"cubic_cell_side_angstrom": 15.019, "positions_angstrom": {"Ge": [[8.158, 9.469, 3.397], [11.255, 13.152, 11.961], [8.831, 0.993, 10.431], [10.931, 11.347, 5.6], [6.573, 5.637, 14.998], [0.465, 4.143, 12.453], [12.979, 10.607, 10.252], [3.705, 10.117, 0.03], [0.958, 1.449, 9.781], [7.553, 11.107, 6.732], [3.945, 3.304, 11.343], [5.655, 14.095, 0.791], [8.464, 7.561, 13.506], [1.374, 9.468, 9.226], [6.184, 2.934, 12.529], [7.751, 4.511, 9.546], [0.834, 7.34, 1.552], [3.262, 10.878, 11.95], [3.947, 4.598, 4.899], [4.212, 11.698, 8.364], [6.963, 5.976, 3.816], [12.858, 1.695, 11.718]], "Se": [[11.942, 12.672, 9.701], [2.468, 3.147, 13.25], [12.911, 12.403, 13.425], [3.045, 8.808, 10.784], [5.765, 3.411, 14.828], [8.938, 5.875, 0.136], [13.569, 3.166, 13.514], [0.185, 11.392, 9.892], [6.125, 7.116, 13.217], [9.062, 9.677, 14.491], [6.637, 0.617, 12.538], [1.768, 11.079, 13.779], [10.924, 0.469, 12.524], [8.924, 7.309, 4.039], [5.505, 6.202, 5.684], [9.632, 9.961, 7.009]], "Te": [[13.871, 13.297, 4.751], [1.669, 4.892, 6.096], [12.317, 5.834, 5.584], [9.043, 0.101, 2.191], [0.479, 4.022, 9.856], [7.327, 3.499, 3.047], [4.266, 12.137, 1.92], [13.097, 2.099, 4.012], [11.768, 3.465, 9.992], [3.624, 4.326, 2.3], [2.685, 10.018, 7.019], [2.373, 8.31, 3.419], [1.592, 12.939, 2.078], [13.211, 12.866, 2.045], [6.096, 10.094, 4.828], [2.125, 13.339, 5.647], [2.424, 7.094, 14.507], [13.437, 10.844, 6.073], [14.783, 7.413, 8.879], [3.54, 1.288, 9.718], [14.826, 14.968, 11.546], [3.597, 5.323, 9.72], [6.111, 6.511, 9.5], [8.505, 3.953, 11.971], [7.891, 13.65, 6.102], [8.067, 13.282, 0.285], [12.003, 6.871, 12.133], [6.077, 0.534, 2.862], [14.635, 0.54, 7.747], [0.626, 1.66, 0.926], [11.88, 0.12, 1.312], [1.209, 14.213, 14.67], [7.06, 9.666, 1.04], [5.524, 10.75, 13.136], [8.767, 12.296, 11.975], [11.912, 7.892, 2.097], [12.482, 5.451, 0.989], [9.524, 7.546, 11.14], [4.468, 2.236, 5.879], [10.776, 1.333, 8.616], [6.421, 10.459, 8.984], [9.872, 4.469, 5.702], [0.812, 7.509, 5.54], [10.684, 13.896, 6.019], [4.373, 14.946, 13.667], [0.327, 6.726, 12.772], [3.284, 12.962, 10.421], [4.702, 13.703, 6.764], [13.355, 3.378, 6.467], [2.809, 1.504, 2.651], [10.244, 10.99, 3.101], [10.44, 2.854, 3.318], [1.356, 1.026, 5.528], [14.827, 5.02, 2.32], [6.838, 2.171, 8.832], [12.575, 9.738, 12.696], [14.068, 9.179, 0.967], [9.835, 5.574, 8.426], [5.278, 6.848, 1.945], [7.272, 2.556, 5.913], [12.413, 8.745, 8.43], [8.216, 13.522, 9.597]]}}, "structure_relaxed_by_dft": {"cubic_cell_side_angstrom": 15.159, "positions_angstrom": {"Ge": [[8.203, 9.622, 3.445], [11.371, 13.243, 12.059], [9.524, 1.116, 10.596], [10.976, 11.551, 5.659], [6.686, 5.807, 0.12], [0.582, 4.086, 12.477], [13.02, 10.658, 10.362], [3.556, 10.106, 0.005], [1.33, 1.163, 10.038], [7.587, 11.438, 6.827], [4.134, 3.404, 11.598], [5.558, 14.129, 1.004], [8.664, 7.633, 13.726], [1.288, 9.543, 9.197], [6.325, 2.99, 12.839], [7.873, 4.472, 9.569], [0.797, 7.372, 1.465], [3.158, 10.903, 12.046], [3.727, 4.856, 5.011], [4.064, 11.763, 8.342], [6.845, 6.234, 3.958], [13.22, 1.798, 11.478]], "Se": [[11.877, 12.686, 9.786], [2.586, 3.253, 13.457], [13.052, 12.556, 13.482], [2.996, 8.904, 10.739], [5.898, 3.594, 15.123], [9.058, 5.972, 0.261], [13.802, 3.128, 13.49], [0.091, 11.429, 9.983], [6.308, 7.177, 13.414], [9.289, 9.796, 14.62], [6.786, 0.682, 13.054], [1.669, 11.149, 13.878], [11.2, 0.533, 12.44], [8.865, 7.462, 4.231], [5.317, 6.45, 5.778], [9.639, 10.273, 7.155]], "Te": [[14.015, 13.323, 4.594], [1.557, 5.394, 6.35], [12.777, 5.266, 5.723], [8.749, 0.54, 1.768], [0.669, 3.691, 9.871], [7.349, 3.81, 3.207], [4.127, 12.115, 1.977], [12.762, 1.512, 3.739], [11.839, 3.869, 9.86], [3.585, 4.52, 2.397], [2.498, 10.146, 6.943], [2.306, 8.461, 3.339], [1.418, 12.9, 2.032], [13.246, 12.907, 1.931], [6.182, 10.438, 4.853], [2.978, 13.962, 4.942], [2.39, 7.242, 14.528], [13.477, 10.979, 6.046], [14.797, 7.495, 8.899], [3.907, 1.072, 10.445], [15.022, 14.962, 11.699], [3.845, 5.158, 9.652], [6.286, 6.492, 9.705], [8.794, 3.597, 11.96], [7.944, 13.956, 6.166], [7.956, 13.051, 1.129], [12.187, 6.93, 12.26], [6.045, 0.729, 2.854], [0.338, 14.975, 8.049], [0.672, 1.716, 0.819], [11.806, 0.006, 1.237], [1.341, 14.387, 14.828], [7.227, 9.774, 0.966], [5.39, 10.751, 13.282], [8.837, 12.653, 12.377], [11.976, 7.704, 2.289], [12.623, 5.376, 0.986], [9.611, 7.357, 11.345], [4.296, 2.468, 5.958], [11.097, 1.589, 8.489], [6.405, 10.812, 9.054], [10.122, 4.444, 5.608], [0.571, 7.852, 5.381], [10.728, 14.127, 5.939], [4.45, 15.031, 13.92], [0.44, 6.693, 12.658], [3.165, 12.934, 10.467], [4.7, 13.993, 7.085], [13.492, 2.667, 6.349], [2.689, 1.799, 2.738], [10.413, 10.96, 3.161], [10.465, 3.022, 3.127], [1.257, 0.952, 5.676], [15.068, 4.99, 2.188], [6.958, 2.17, 8.878], [12.685, 9.741, 12.802], [14.006, 9.054, 0.976], [9.983, 5.599, 8.444], [5.335, 7.121, 2.0], [7.088, 2.774, 6.083], [12.453, 8.864, 8.487], [8.252, 14.009, 10.09]]}}, "run_times": ["melt and quench on a learned NEP in LAMMPS, and an anneal on PET-MAD-S 1.6, 6 runs (100 atoms): 943 to 1,347 s each on 4 vCPUs (AMD EPYC).", "r²SCAN+rVV10 relaxation in VASP, 6 runs (100 atoms): 855 to 2,391 s each on 16 vCPUs (AMD EPYC).", "r²SCAN response to a field in VASP, with no result, 2 runs: 107 to 4,224 s each on 16 vCPUs (AMD EPYC, Intel Xeon).", "r²SCAN+rVV10 elastic constants in VASP, 6 runs (100 atoms): 962 to 1,403 s each on 16 vCPUs (AMD EPYC, Intel Xeon).", "HSE06 levels in VASP, 4 runs (100 atoms): 222 to 270 s each on 16 vCPUs (AMD EPYC).", "r²SCAN optical spectrum in VASP, 4 runs (100 atoms): 768 to 1,183 s each on 16 vCPUs (AMD EPYC).", "r²SCAN response to a field in VASP, 2 runs (100 atoms): 3,089 to 5,108 s each on 16 vCPUs (AMD EPYC).", "r²SCAN+rVV10 force constants in VASP, 2 runs (100 atoms): 658 to 868 s each on 16 vCPUs (AMD EPYC)."]}